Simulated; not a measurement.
{"title": "Ga in place of Ge, by its depth in H-covered Ge(110)", "sort": "surface segregation", "process": "epitaxy on Ge from the vapour, or its doping, pretreatment or contamination", "equation": "Ga (deep) + Ge (shallow) → Ga (shallow) + Ge (deep)", "surface": "H-covered Ge(110): unreconstructed. Each dangling bond bears H.", "series": [{"series": "surface segregation, as the dopant changes (crystal: Ge; face: (110); cover: H)", "what_changes": "the dopant", "here": "Ga"}, {"series": "surface segregation, as the crystal changes (dopant: Ga; face: (110); cover: H)", "what_changes": "the crystal", "here": "Ge"}, {"series": "surface segregation, as the face changes (dopant: Ga; crystal: Ge; cover: H)", "what_changes": "the face", "here": "(110)"}, {"series": "surface segregation, as the cover changes (dopant: Ga; crystal: Ge; face: (110))", "what_changes": "the cover", "here": "H"}], "method": {"slab": "The slab has 9 atomic layers, and was built at the bulk's r²SCAN+rVV10 lattice constants. Its lowest layer is held, as is the underside's ending of H. The top's reconstruction and cover were chosen, and weren't tested against others. The dopant was relaxed from the lattice's sites. No other form, such as an interstitial, was searched for. For this record DFT relaxed all but the 24 held atoms of the slab's 132 (GaGe₁₀₇H₂₄), in a periodic cell of 12.00 by 11.31 Å at 90° (1.36 nm²) that is 32.5 Å high.", "dft": "Plane-wave PAW DFT in our DFT code, with a cutoff of 510 eV (around which the plane waves fade out), a 2×2 mesh of k-points shifted from Γ by 0.5 and 0.5 of a step, Gaussian smearing of 0.02 eV and a dipole correction. Each gas is one molecule in a box, at the same cutoff. Structures were converged on r²SCAN+rVV10's own forces, to 0.03 eV/Å unless a doubt says otherwise, by our optimiser, in which a learned potential only chooses the next point. Each energy is then a single point with a search for lower electronic states, magnetic ones included. The values in HSE06-D3(BJ), rev-vdW-DF2, RPBE and ωB97M-V are such single points on r²SCAN+rVV10's structures, and not those methods' own minima or saddles. RPBE has no dispersion term, so can put a state that dispersion binds, as it does a large adsorbed molecule, far too high.", "search": "Each slab was relaxed by DFT from the built lattice, with no search for rebuilt forms, so a lower form may exist."}, "known_errors": ["This sort of step missed our check against measurements. Against 6 measured segregation enthalpies on Si(001) and Ge(001), r²SCAN+rVV10 was off by 0.29 eV on average (53% of their mean size), and too low in 4. On the same structures the error was 0.30 eV (53%) in HSE06-D3(BJ), 0.26 eV (47%) in rev-vdW-DF2, 0.28 eV (51%) in RPBE. Of 9 differences over 0.3 eV between those cases, r²SCAN+rVV10 had the right sign in 8, and was off by 0.39 eV (72%) on average. The references are all one laboratory's, from growth that may not have reached equilibrium, and no compound was checked.", "On our structures, mostly of non-metals, VASP's single points repeated 133 of r²SCAN+rVV10's barriers to 0.008 eV on average (1% of their mean size), and 159 reaction energies to 0.012 eV (1%). A finer k-mesh moved such values by under 0.01 eV on average (under 1%), and by 0.17 eV at most.", "Segregation energies can depend more on the k-mesh than that average, where the dopant gives a carrier. A dopant can also give its carrier to the surface's own states, and its energy then needn't have levelled off by the deep reference's layer.", "Energies are electronic ones, extrapolated to no smearing, with no zero-point, thermal or entropy terms and no spin–orbit coupling. They hold for this slab and coverage, and the slab's size wasn't varied for this case."], "values": [{"quantity": "segregation energy to the top atomic layer", "definition": "The neutral slab's energy with the Ga atom there, less that with it in the sixth atomic layer, so it's negative where the shallower site is favoured. There is one Ga atom to 136 Å² of the face, so neither state is the dilute bulk's. In a covered site the Ga atom starts bonded to that site's H.", "eV": {"r²SCAN+rVV10": 0.28, "HSE06-D3(BJ)": 0.32, "rev-vdW-DF2": 0.21, "RPBE": 0.2}, "agreement": "The slab's 3 methods with dispersion agree on the sign, and span 0.11 eV, or 39% of r²SCAN+rVV10's value. RPBE, without dispersion, has the same sign as r²SCAN+rVV10."}, {"quantity": "segregation energy to the second atomic layer", "definition": "As for the value before, at this site.", "eV": {"r²SCAN+rVV10": 0.09, "HSE06-D3(BJ)": 0.1, "rev-vdW-DF2": 0.08, "RPBE": 0.08}, "agreement": "The slab's 3 methods with dispersion agree on the sign, and span 0.02 eV. RPBE, without dispersion, has the same sign as r²SCAN+rVV10."}, {"quantity": "segregation energy to the third atomic layer", "definition": "As for the value before, at this site.", "eV": {"r²SCAN+rVV10": 0.04, "HSE06-D3(BJ)": 0.04, "rev-vdW-DF2": 0.04, "RPBE": 0.03}, "agreement": "The slab's 3 methods with dispersion agree on the sign, and span 0.00 eV."}, {"quantity": "segregation energy to the fourth atomic layer", "definition": "As for the value before, at this site.", "eV": {"r²SCAN+rVV10": 0.0, "HSE06-D3(BJ)": 0.0, "rev-vdW-DF2": 0.0, "RPBE": 0.0}, "agreement": "The slab's 3 methods with dispersion span 0.00 eV."}, {"quantity": "segregation energy to the top atomic layer, with that site's H gone to the gas as ½ H₂", "definition": "The energy of the slab with a bare Ga atom in its top layer and of half a H₂ molecule, less that of the wholly covered slab with the Ga atom in the sixth atomic layer.", "eV": {"r²SCAN+rVV10": 0.12, "HSE06-D3(BJ)": -0.07, "rev-vdW-DF2": 0.15, "RPBE": 0.07}, "agreement": "The slab's 3 methods with dispersion disagree on the sign, and span 0.22 eV, or 183% of r²SCAN+rVV10's value. RPBE, without dispersion, has the same sign as r²SCAN+rVV10."}], "notes": ["In HSE06-D3(BJ) the total moment of 5 of the states doesn't fit the number of electrons, since levels are partly filled over the k-points. A state with a gap may lie lower in that method."], "states": {"about": "All of these are r²SCAN+rVV10's, unless a key names another method. An atom's number is its place in the cell, and a bonded neighbour is any atom within about 1.3 times the sum of the covalent radii, which at a saddle can be a mere contact. Bader's charges are left out where their basins were doubtful, and on a slab with covalent bonds between like atoms, where their signs can mislead. Löwdin's are on another scale, and are too positive by the electrons that their orbitals miss, as their mean shows. A slab's gap and edges are those of the whole thin slab at its k-points, surface states and underside included, so they aren't the material's own. Those points omit Γ, so they can overstate even the slab's gap, and serve only to compare states. Where a molecule has no bound empty level, its LUMO is a state of its box. The dipole is the whole cell's, and is positive where its positive end is on top.", "each": [{"state": "Ga in the top atomic layer", "formula": "GaGe₁₀₇H₂₄", "forms_relaxed_by_dft": 1, "bonded_neighbours_Å": {"Ga8": "H131 1.56, Ge5 2.43, Ge4 2.44, Ge20 2.47"}, "loewdin_charges_e": {"Ga8": -0.02, "mean of all atoms": 0.03}, "gap_eV": {"r²SCAN+rVV10": 0.0, "HSE06-D3(BJ)": 0.0}, "dipole_e_Å": -0.42, "positions_Å": "Ge4 2.04 4.26 23.27; Ge5 5.97 4.25 23.28; Ga8 4.01 5.68 23.45; Ge20 4.00 6.99 21.36; H131 3.99 6.64 24.68"}, {"state": "Ga in the second atomic layer", "formula": "GaGe₁₀₇H₂₄", "forms_relaxed_by_dft": 1, "bonded_neighbours_Å": {"Ga20": "Ge22 2.43, Ge8 2.43, Ge32 2.44, Ge23 2.44"}, "loewdin_charges_e": {"Ga20": -0.12, "mean of all atoms": 0.03}, "gap_eV": {"r²SCAN+rVV10": 0.0, "HSE06-D3(BJ)": 0.0}, "dipole_e_Å": -0.27, "positions_Å": "Ge8 4.00 5.61 23.28; Ga20 3.99 7.05 21.33; Ge22 2.03 8.48 21.26; Ge23 5.97 8.47 21.25; Ge32 4.01 5.69 19.30"}, {"state": "Ga in the third atomic layer", "formula": "GaGe₁₀₇H₂₄", "forms_relaxed_by_dft": 1, "bonded_neighbours_Å": {"Ga32": "Ge29 2.42, Ge20 2.42, Ge44 2.42, Ge28 2.44"}, "loewdin_charges_e": {"Ga32": -0.13, "mean of all atoms": 0.03}, "gap_eV": {"r²SCAN+rVV10": 0.0, "HSE06-D3(BJ)": 0.0}, "dipole_e_Å": -0.16, "positions_Å": "Ge20 4.00 7.06 21.24; Ge28 2.02 4.25 19.24; Ge29 5.97 4.25 19.24; Ga32 4.01 5.67 19.26; Ge44 3.99 7.05 17.27"}, {"state": "Ga in the fourth atomic layer", "formula": "GaGe₁₀₇H₂₄", "forms_relaxed_by_dft": 1, "bonded_neighbours_Å": {"Ga44": "Ge46 2.42, Ge32 2.42, Ge56 2.42, Ge47 2.44"}, "loewdin_charges_e": {"Ga44": -0.13, "mean of all atoms": 0.03}, "gap_eV": {"r²SCAN+rVV10": 0.0, "HSE06-D3(BJ)": 0.0}, "dipole_e_Å": -0.07, "positions_Å": "Ge32 4.01 5.68 19.23; Ga44 3.99 7.06 17.24; Ge46 2.03 8.48 17.24; Ge47 5.98 8.48 17.24; Ge56 4.01 5.68 15.26"}, {"state": "Ga in the sixth atomic layer", "formula": "GaGe₁₀₇H₂₄", "forms_relaxed_by_dft": 1, "bonded_neighbours_Å": {"Ga68": "Ge70 2.42, Ge80 2.42, Ge56 2.42, Ge71 2.44"}, "loewdin_charges_e": {"Ga68": -0.13, "mean of all atoms": 0.03}, "gap_eV": {"r²SCAN+rVV10": 0.0, "HSE06-D3(BJ)": 0.0}, "dipole_e_Å": 0.08, "positions_Å": "Ge56 4.01 5.68 15.22; Ga68 3.99 7.07 13.24; Ge70 2.03 8.48 13.23; Ge71 5.98 8.48 13.23; Ge80 4.01 5.68 11.25"}, {"state": "Ga in the top atomic layer, without that site's H", "formula": "GaGe₁₀₇H₂₃", "forms_relaxed_by_dft": 1, "bonded_neighbours_Å": {"Ga8": "Ge5 2.39, Ge4 2.39, Ge20 2.41"}, "loewdin_charges_e": {"Ga8": 0.14, "mean of all atoms": 0.03}, "gap_eV": {"r²SCAN+rVV10": 1.22, "HSE06-D3(BJ)": 1.58}, "band_edges_from_the_vacuum_eV": {"r²SCAN+rVV10": {"highest_filled": -4.6, "lowest_empty": -3.38}, "HSE06-D3(BJ)": {"highest_filled": -4.74, "lowest_empty": -3.16}}, "dipole_e_Å": 0.04, "positions_Å": "Ge4 1.94 4.22 23.27; Ge5 6.06 4.22 23.27; Ga8 4.00 5.38 22.95; Ge20 4.00 7.10 21.25"}, {"state": "H₂ in the gas", "formula": "H₂", "bonded_neighbours_Å": {"H1": "H2 0.74"}, "loewdin_charges_e": {"H1": 0.04, "mean of all atoms": 0.04}, "homo_lumo_gap_eV": {"r²SCAN+rVV10": 10.91, "HSE06-D3(BJ)": 11.48}}]}, "run_times": ["r²SCAN+rVV10 relaxation in our DFT code, with the learned potential PET-MAD choosing the steps, 5 runs (132 atoms): 325 to 898 s each on 32 vCPUs (AMD EPYC, Intel Xeon).", "r²SCAN+rVV10 single point in our DFT code, with a search for lower electronic states, 5 runs (132 atoms): 243 to 462 s each on 32 vCPUs (AMD EPYC, AMD EPYC 9755, Intel Xeon).", "r²SCAN+rVV10 relaxation in our DFT code, with the learned potential PET-MAD choosing the steps (131 atoms): 152 s on 16 vCPUs (AMD EPYC).", "r²SCAN+rVV10 single point in our DFT code, with a search for lower electronic states (131 atoms): 847 s on 16 vCPUs (Intel Xeon).", "r²SCAN+rVV10 relaxation of a molecule in our DFT code, with the learned potential PET-MAD choosing the steps (2 atoms): 15 s on 8 vCPUs (AMD EPYC).", "r²SCAN+rVV10 single point of a molecule in our DFT code, with a search for lower electronic states (2 atoms): 18 s on 8 vCPUs (AMD EPYC).", "rev-vdW-DF2 single point in our DFT code, with a search for lower electronic states, 5 runs (132 atoms): 161 to 1,132 s each on 32 vCPUs (Intel Xeon).", "RPBE single point in our DFT code, with a search for lower electronic states, 5 runs (132 atoms): 227 to 537 s each on 32 vCPUs (AMD EPYC, Intel Xeon).", "HSE06-D3(BJ) single point in our DFT code, with a search for lower electronic states, 5 runs (132 atoms): 687 to 2,329 s each on 60 vCPUs (AMD EPYC).", "rev-vdW-DF2 single point in our DFT code, with a search for lower electronic states (131 atoms): 441 s on 16 vCPUs (AMD EPYC).", "RPBE single point in our DFT code, with a search for lower electronic states (131 atoms): 485 s on 16 vCPUs (Intel Xeon).", "HSE06-D3(BJ) single point in our DFT code, with a search for lower electronic states (131 atoms): 1,586 s on 32 vCPUs (Intel Xeon).", "ωB97M-V single point in our DFT code, with a search for lower electronic states (131 atoms): 8,172 s on 32 vCPUs (Intel Xeon).", "rev-vdW-DF2 single point of a molecule in our DFT code, with a search for lower electronic states (2 atoms): 9 s on 8 vCPUs (AMD EPYC).", "RPBE single point of a molecule in our DFT code, with a search for lower electronic states (2 atoms): 6 s on 8 vCPUs (AMD EPYC).", "HSE06-D3(BJ) single point of a molecule in our DFT code, with a search for lower electronic states (2 atoms): 9 s on 8 vCPUs (AMD EPYC).", "ωB97M-V single point of a molecule in our DFT code, with a search for lower electronic states (2 atoms): 22 s on 8 vCPUs (AMD EPYC)."]}